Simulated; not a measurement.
{"formula": "Pa(SO4)2Cl", "space_group": "P-3m1", "property": "relaxed structure and formation energy", "method": {"name": "r²SCAN", "program": "dft", "known_error": "On compounds of Pa to Cm in our tests, with or without rVV10, it missed over 50 measured formation enthalpies by 0.07 to 0.08 eV per atom and 147 volumes by 2.2% on average. Its competing phases and elements may have used any of our builds. Put on one zero, their energies agreed within 0.13 meV per atom in nine of ten, but about one magnetic run in fifty ended in another state."}, "notes": ["A learned potential took the relaxation's first steps, and DFT finished it. No distortion of lower symmetry was looked for, except any that an order of spins or orbitals brings, so the crystal may be unstable against one.", "The values with spin–orbit coupling rest on a further run, with no atom moved. All the others leave it out. With Pa to Cm we haven't tested the coupling's effect on the formation energy against measurement, and it can differ much between functionals and between programs.", "The hull is built from a list of measured and predicted phases of these elements, in the same method. Most of those were relaxed by a learned potential and then loosely by DFT, which in a few left the potential's cell as it was.", "In our tests the cohesive energies of Th to Cm missed by up to 1 eV per atom.", "A label such as O1 counts that element's sites, in the structure's order.", "Our list of phases has no other structure of this formula, so none was compared.", "Few compounds of Pa have been made, so a missing competing phase is likelier than usual.", "Protactinium has no stable isotope, so this crystal is radioactive.", "Where empty 5f levels set the gap, that in r²SCAN can be far narrower than a hybrid functional's, and we haven't tested it against measurement.", "With spin–orbit coupling a gap in r²SCAN is usually too narrow, so it needn't be nearer the real one than the gap without."], "values": {"formation_energy_eV_per_atom": -1.965, "energy_above_hull_meV_per_atom": 0, "cohesive_energy_eV_per_atom": 4.99, "band_gap_eV": 2.05, "gap_is_direct": false, "least_direct_gap_eV": 2.23, "density_g_per_cm3": 4.39, "volume_Å3_per_atom": 14.47, "magnetic_order": "none", "formation_energy_with_spin_orbit_eV_per_atom": -1.973, "band_gap_with_spin_orbit_eV": 1.86, "least_direct_gap_with_spin_orbit_eV": 2.02, "dimensions_of_bonding": 3, "is_polar": false, "nearest_neighbours_Å": {"S–O": 1.42, "Pa–O": 2.24, "Pa–Cl": 2.77}, "neighbours": {"Pa": "6 O at 2.24 Å and 2 Cl at 2.77 Å [PaO₆Cl₂ cube]", "S": "4 O (1 at 1.42 and 3 at 1.49 Å)", "Cl": "2 Pa at 2.77 Å (180° apart)", "O1": "1 S at 1.42 Å", "O2": "1 S at 1.49 Å and 1 Pa at 2.24 Å"}, "lowest_mixture_of_other_formulas": [{"formula": "Pa2O2(SO4)3", "space_group": "Pna2_1", "share_of_atoms": 0.792, "formation_energy_eV_per_atom": -2.216, "structure_is_by_analogy": true}, {"formula": "SO2Cl2", "space_group": "Fdd2", "share_of_atoms": 0.208, "formation_energy_eV_per_atom": -0.815, "structure_is_from": "the Materials Project"}], "energy_above_that_mixture_meV_per_atom": -41}, "structure": {"cell": {"a": 6.018, "c": 5.535}, "sites": [["Pa", "1a", 0, 0, 0], ["S", "2d", "1/3", "2/3", 0.2475], ["Cl", "1b", 0, 0, 0.5], ["O", "2d", "1/3", "2/3", 0.5045], ["O", "6i", 0.2016, 0.7984, 0.1417]], "relaxed_in": "r²SCAN", "before_relaxation": {"source": "a calculated one from the Alexandria database", "space_group": "P-3m1", "cell": {"a": 6.061, "c": 5.585}, "sites": [["Pa", "1a", 0, 0, 0], ["S", "2d", "1/3", "2/3", 0.2459], ["Cl", "1b", 0, 0, 0.5], ["O", "2d", "1/3", "2/3", 0.5018], ["O", "6i", 0.2015, 0.7985, 0.1405]]}}, "notes_on_the_results": {"notes": ["Through its 2 Cl and 6 O, Pa shares corners with 2 Pa and 6 S. Through its 4 O, S shares corners with 3 Pa.", "The formation energy is relative to tetragonal Pa, orthorhombic S₈, Cl₂ molecules and O₂ molecules.", "The relaxed crystal is itself among the listed phases, one from Alexandria.", "No moments survive from a start with parallel spins.", "The band gap is indirect, from M to A. The least direct gap lies at A."]}, "run_times": {"relaxation_and_ground_state": ["The learned potential PET-MAD, first guess at the structure, which DFT may not use (12 atoms): 11 s on 4 vCPUs (Intel Xeon).", "r²SCAN single point, 3 runs (12 atoms): from 7 s (48 k-points) to 11 s (252 k-points) on 4 vCPUs, summing to 27 s.", "r²SCAN relaxation (12 atoms, 4×4×4 k-mesh, 7 steps): 11 s on 4 vCPUs (AMD EPYC).", "r²SCAN single point with band energies, 2 runs (12 atoms, 4×4×4 k-mesh): 11 s (bands at 9 k-points) and 15 s (bands at 52 k-points) on 4 vCPUs.", "r²SCAN+SOC single point with band energies, 2 runs (12 atoms, 48 k-points): 7 s (bands at 9 k-points) and 7 s (with a search for the band edges over many further k-points) on 16 vCPUs (AMD EPYC).", "Together these used 8.7 vCPU-minutes."]}}